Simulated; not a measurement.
{"film": "amorphous In–Ga–Zn oxide (In:Ga:Zn = 3:2:1)", "defect": "one added H", "method": "Plane-wave PAW DFT in VASP 6.6.1, with the potentials In_d, Ga_d_GW, Zn, O and H, at 450 eV, in a periodic amorphous cell of about 72 metal atoms, made self-consistent at the one k-point (¼, ¼, ¼). Each run begins with a rough one in PBEsol, which in a charged cell gives a BRMIX warning, as it starts from neutral atoms. Every run is a single point at a structure that r²SCAN relaxed in our DFT code, in a cell that a learned potential had quenched. A defect's structure is a minimum from a search about one site. It needn't be the lowest there, nor its charge the stable one. The cell has one defect for about 100 O, and a uniform background cancels any charge. Its O are matched to the perfect film's by the least movement, which also names any vacant site, and a distance from the defect is from the nearest of that site and its H. r²SCAN and LAK are meta-GGAs, and HSE06 is a screened hybrid. A quadrupole coupling, as NMR sees it, is C_Q = eQV_zz/h, where V_zz is the largest principal value in size of the electric field gradient at the nucleus, with the atoms at rest and no spin. η is that tensor's asymmetry, from 0 to 1, and near 1 the sign of C_Q means little. Q is 2.85783 for ²H, −25.58 for ¹⁷O, 772 for ¹¹⁵In, 107 for ⁷¹Ga and 122 for ⁶⁷Zn, in mb (Pyykkö, Mol. Phys. 116, 1328, 2018), the last good to 8%. The cores are frozen, so their polarisation is left out. The atoms described are any H, any hydroxyl's O, the nearest metal to any H on metal and, where electrons are trapped, the nearby metal or pair of metals whose spheres gain most s electrons in r²SCAN. Beside an H, those must also match the metals that hold the electrons in our DFT code. If that leaves no O or no metal, the most changed one is added, which is that within 4 Å whose 1s level the defect moves most, up or down. In, Ga and Zn count as bonded to O within 2.65, 2.35 and 2.5 Å, and to H within 2.45, 2.2 and 2.25, and H to O within 1.3.", "film's_making": "The film is modelled by 8 cubic, periodic and stoichiometric cells of 174 atoms, with no surface and no hydrogen of their own. A learned potential cooled each from a melt, at 10 K/ps from 1,900 to 700 K, at no pressure. r²SCAN relaxed the cells to zero pressure, though a cube keeps a shear stress of about 1 GPa, and aged them: it put a vacancy (neutral, and +2) or a proton at each O, or a hydride beside each metal atom, relaxed, undid that and relaxed again, and kept any form that was over 0.04 eV lower with no O–O or metal–metal bond. A wider search can still find lower ones. A sputtered or ALD film isn't made so, and its structure may differ.", "known_errors": "Against PySCF's r²SCAN with all electrons in 11 small molecules, the gradients at In, Ga and Zn were on average 10 to 12% too small with the usual potentials, and 2 to 4% with semicore ones, which free the next s and p shells. With either they were about 4% too small at O, and 3% too large at H. In four cells of amorphous InGaZnO₄, semicore potentials raised In's by 10%, Ga's by 9% and Zn's by 4%. No value here is corrected for that. In five defects' cells with the usual potentials, a cutoff of 600 eV or four k-points moved an element's in r²SCAN by under 1% on average. No larger cell was tried, and no second code has repeated a film.", "lab_check": "Against seven measured couplings of Zn, Ga and O in crystalline oxides and hydroxides, r²SCAN's median miss was 20%, which misses our bar of 15%, LAK's 20% and HSE06's 18%. r²SCAN's were 20 to 26% too small at three Ga, 43% at the one Zn, and up to 17% too large at three O. With semicore potentials, which we tried afterwards, its median miss was 18%. We found none at In or H, or in a film.", "series": "Quadrupole couplings: added H atoms in amorphous In–Ga–Zn oxide (In:Ga:Zn = 3:2:1)", "cell": {"name": "cell 7, site 78", "atoms_with_no_defect": "In36 Ga24 Zn12 O102", "side_Å": 13.07, "film's_density_g/cm³": 6.15}, "charge": "−1", "hydrogen_is": "a hydroxyl", "atoms_within_4_Å_of_the_defect_or_described_below,_by_their_numbers_in_this_cell,_xyz_in_Å": "H 174: 0.00 0.00 0.00; O 112: 0.93 0.32 0.03; O 131: -1.75 0.82 -0.71; O 144: -1.12 -1.74 0.77; Ga 58: 0.61 2.23 0.32; O 143: 0.65 -1.81 -1.57; Ga 59: 1.82 -0.22 -1.79; Zn 65: 1.91 -0.61 1.60; Ga 57: 0.25 -2.69 0.04; O 83: -0.73 2.13 1.62; In 29: -2.49 -1.15 -0.86; In 18: -1.08 1.65 -2.52; O 157: 1.70 -2.47 1.12; O 78: 0.27 2.94 -1.30; O 87: 0.78 0.83 -3.04; O 113: -1.61 -0.95 -2.84; In 28: -2.72 1.94 0.68; O 168: 1.29 -0.01 3.31; O 105: 2.21 2.64 1.11; O 129: 3.05 1.16 -1.65; In 9: -0.12 1.51 3.52; Ga 45: -0.29 -2.17 -3.17; O 146: 3.68 -0.10 1.14; Ga 54: -2.45 -2.37 1.92; In 20: 3.37 -2.35 -2.70", "about_this_form": ["In r²SCAN this form's highest filled level lies over the conduction edge or within 0.3 eV of it, so in a larger cell the band may take its electrons.", "Its H is bonded as at charge +1, and metals nearby trap the two further electrons. Except in Ga-rich films with no In, such forms nearly always lie over their site's form at +1 in HSE06, even with the Fermi level at the conduction edge."], "nuclei": [{"nucleus": "²H of atom 174", "is": "a hydroxyl's H", "neighbours_(and_how_many_O_each_metal_has)": "nearest O at 0.980 and 2.06 Å; its O has Ga at 1.96 Å (4 O), Zn at 2.07 Å (4 O), Ga at 2.09 Å (4 O)", "C_Q_MHz": {"r²SCAN": 0.251, "LAK": 0.251, "HSE06": 0.253}, "η": {"r²SCAN": 0.05, "LAK": 0.05, "HSE06": 0.05}}, {"nucleus": "¹⁷O of atom 112", "is": "a hydroxyl's O", "neighbours_(and_how_many_O_each_metal_has)": "Ga at 1.96 Å (4 O), Zn at 2.07 Å (4 O), Ga at 2.09 Å (4 O); H at 0.980 Å", "from_the_defect_Å": 0.98, "in_the_perfect_film": "Ga at 1.81 Å (4 O), Ga at 1.85 Å (4 O), Zn at 1.96 Å (4 O)", "moved_from_there_Å": 0.18, "in_the_perfect_film_in_r²SCAN": {"C_Q_MHz": 5.55, "η": 0.42}, "C_Q_MHz": {"r²SCAN": -4.74, "LAK": -5.07, "HSE06": -4.76}, "η": {"r²SCAN": 0.26, "LAK": 0.23, "HSE06": 0.28}}, {"nucleus": "¹¹⁵In of atom 20", "is": "a metal with a share of the trapped electrons", "neighbours": "O at 2.08, 2.28, 2.34 and 2.40 Å; nearest metal Ga at 2.79 Å", "from_the_defect_Å": 4.92, "in_the_perfect_film": "O at 2.04, 2.10, 2.21, 2.21 and 2.27 Å; nearest metal Ga at 3.01 Å", "moved_from_there_Å": 0.22, "s_electrons_gained_in_r²SCAN": 0.19, "in_the_perfect_film_in_r²SCAN": {"C_Q_MHz": -250, "η": 0.47}, "C_Q_MHz": {"r²SCAN": -300, "LAK": -310, "HSE06": -325}, "η": {"r²SCAN": 0.62, "LAK": 0.6, "HSE06": 0.61}}], "other_atoms_within_4_Å": {"columns": "the atom (and its neighbours), its distance from the defect in Å, C_Q in MHz in the perfect film in r²SCAN, the same here in r²SCAN, LAK and HSE06, and η here in r²SCAN", "rows": ["O 131 (In3) 2.06 5.36 4.47 4.18 4.68 0.52", "O 144 (InGa2) 2.20 4.28 3.50 3.25 3.64 0.86", "Ga 58 (4 O) 2.33 11.4 25.0 25.3 26.1 0.72", "O 143 (Ga3) 2.48 4.62 5.48 5.20 5.67 0.13", "Ga 59 (4 O) 2.56 -18.8 -24.2 -23.8 -25.5 0.86", "Zn 65 (4 O) 2.57 7.9 22.1 22.3 22.5 0.31", "Ga 57 (4 O) 2.70 18.7 13.9 13.7 14.1 0.33", "O 83 (In2Ga) 2.77 4.77 4.83 4.50 5.06 0.38", "In 29 (6 O) 2.87 166 154 154 162 0.84", "In 18 (5 O) 3.20 -114 129 129 135 0.66", "O 157 (Ga2Zn) 3.20 4.80 4.96 4.65 5.15 0.21", "O 78 (InGaZn) 3.23 -3.58 -3.91 -3.72 -4.05 0.52", "O 87 (In2GaZn) 3.25 -1.97 3.75 3.56 3.88 0.53", "O 113 (In2Ga) 3.40 3.68 3.79 3.60 3.90 0.46", "In 28 (5 O) 3.41 214 206 203 217 0.75", "O 168 (InGaZn) 3.55 6.11 6.19 5.71 6.43 0.32", "O 105 (Ga2Zn) 3.62 4.95 5.25 4.90 5.47 0.61", "O 129 (InGaZn, was In2Ga) 3.66 5.63 4.00 3.74 4.00 0.70", "In 9 (4 O) 3.83 -154 -180 -178 -190 0.09", "Ga 45 (4 O) 3.85 14.0 11.8 11.7 12.1 0.67", "O 146 (InGaZn) 3.86 5.42 5.59 5.18 5.82 0.40", "Ga 54 (4 O) 3.92 -20.8 -20.8 -20.9 -22.0 0.19"]}, "run_times": ["r²SCAN ground state, with core levels and field gradients, in VASP, 2 runs (174 to 175 atoms): 570 to 1,096 s each on 16 vCPUs (Intel Xeon).", "LAK ground state, with core levels and field gradients, in VASP (175 atoms): 1,150 s on 16 vCPUs (AMD EPYC).", "HSE06 ground state, with core levels and field gradients, in VASP (175 atoms): 3,490 s on 16 vCPUs (AMD EPYC)."]}